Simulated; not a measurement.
{"material": "amorphous SiO₂/largely crystalline HfO₂ with an oxide layer of 50% Al and 50% Mg", "family": "dipole layers between amorphous silica and largely crystalline hafnia", "design": {"dopant": "Al", "codopant": "Mg", "share": 50}, "added_cations_1e14_per_cm2": {"Al": 3.63, "Mg": 3.63}, "method": "Learned potentials made this structure. NEP89 quenched the two films, and PET-MAD relaxed them, and then, with every mass set to 25 u, melted the middle of the stack at 5000 K, held it at 3200 K for 4.5 ps, cooled it to 1400 K in 9 ps and then to 100 K, and relaxed it. r²SCAN at 500 eV (PAW, Γ point, dipole correction) then relaxed it for up to 12 steps, towards 0.12 eV/Å. Atoms tagged 0 stayed where the potentials put them, and those tagged 2 moved as one body. The undoped stacks' and crystalline oxides' values were calculated beforehand in the DFT code, with the same PAW files. A threshold shift is the vacuum step of a blank, which is the same stack with a layer of HfO₂, less this stack's.", "check_against_measurements": "This method missed its check: for six elements, differences between mean shifts were 0.32 V off, where 0.25 was allowed and predicting no change gives 0.44. That supports a large change's direction, and not its size. The other quantities are unchecked. Measured with Al alone, in other stacks: +40 mV for each 10¹⁴/cm² (Suarez-Segovia et al., IEEE Electron Device Letters), and +0.12 V for 0.56 nm of its oxide (Zheng et al., IEEE Transactions on Electron Devices, 2022).", "limits": "There is no silicon channel, gate metal or fixed charge, and the layer was put at the interface by hand. The potentials have no explicit long-range electrostatics. PET-MAD's energies favour large dipoles more than r²SCAN's do, so it probably exaggerates differences between layers. The slab's free faces can set its gap. The melt's height is fixed by an assumed volume for each oxide, which the added thickness mostly repeats.", "note": "This is one small glass. Its step scatters from glass to glass by 0.6 to 1.2 V, depending on the layer, so only the mean of many is a prediction. A state's shares are as the DFT code divides it among the atoms, and another division would give other shares.", "zero_of_the_shifts": "The blank only adds HfO₂ to HfO₂, which should shift nothing, yet its vacuum step lies 0.26 ± 0.05 V from that of the stack with no layer, for an unknown cause. So the zero of these shifts is unsure by about that much, and those from the blank were mostly more negative than the measured ones.", "threshold_shift_of_all_cells_V": {"mean": -0.264, "standard_error": 0.083, "cells": 128, "mean_from_the_stack_with_no_layer": 0.0}, "r2SCAN": {"vacuum_step_hafnia_less_silica_eV": -0.749, "slab_gap_eV": 3.823, "highest_filled_state_shares": {"O": 0.95, "Si": 0.0, "Hf": 0.04, "Mg": 0.0, "Al": 0.0}, "lowest_empty_state_shares": {"O": 0.44, "Si": 0.02, "Hf": 0.52, "Mg": 0.01, "Al": 0.0}, "threshold_shift_V": -0.801, "largest_force_left_eV_per_angstrom": 0.13, "dopants": {"Al": {"effective_coordination_number": 3.98, "oxygen_bond_angstrom": 1.76, "share_of_its_oxygens_on_Si": 0.81, "share_of_its_oxygens_on_Hf": 0.31}, "Mg": {"effective_coordination_number": 4.28, "oxygen_bond_angstrom": 2.045, "share_of_its_oxygens_on_Si": 0.06, "share_of_its_oxygens_on_Hf": 1.0}}, "Si_O_Si_bridges": 39, "oxygens_on_one_Si": 18, "O_O_bonds": 0}, "structure_from_the_learned_potentials": {"cell_angstrom": [10.5, 10.5, 28.0], "elements": "O O Si O O O O O O O Si O O O Si Si O O Si Si O O Si Si O O Si O Si Si O Si Si Si Si Si O Si Si O Si O Si O O O O O Si O O O O O O Si O O O O O O O Si O O Si O O O O O Hf O O Hf O O O O O Hf Hf Hf O Hf O O O O Hf O O O Hf O O Hf Hf O O O O O O O Hf O O O Hf Hf Hf O O O O O O O O Hf O O O Hf Hf Hf O Hf O Hf O O Hf O O O O Hf Hf Hf O O Mg O O Al O Al Al O Al O O Mg O Mg O O Mg O", "tags": "010111010010110100001001011111000111000000000101000011110111110111111000211212212211112222212211112211211212211121122121221121121222211211221221111111111111111111", "positions_angstrom": [[8.918, 8.432, 8.263], [6.798, 9.683, 13.052], [9.775, 1.052, 7.029], [7.923, 10.142, 10.044], [9.668, 8.154, 10.803], [5.673, 0.493, 11.093], [4.837, 8.443, 7.861], [10.483, 3.138, 13.68], [6.283, 1.078, 8.477], [0.777, 1.049, 6.442], [6.164, 6.974, 13.987], [5.702, 6.305, 5.432], [0.979, 9.935, 9.84], [4.95, 6.53, 9.906], [7.134, 6.383, 6.305], [3.558, 8.348, 13.768], [3.78, 4.45, 5.177], [2.109, 9.531, 5.317], [1.842, 8.138, 6.158], [5.511, 2.351, 7.831], [7.588, 7.484, 14.592], [2.535, 3.349, 7.131], [4.111, 5.93, 5.828], [8.013, 3.818, 10.342], [6.579, 3.515, 7.608], [0.171, 6.452, 12.635], [0.628, 0.976, 9.804], [2.464, 5.002, 11.87], [10.481, 8.001, 12.194], [8.485, 8.631, 9.802], [4.159, 5.885, 7.452], [8.142, 3.76, 7.33], [2.794, 3.078, 8.7], [3.903, 1.997, 14.324], [2.49, 5.631, 10.439], [9.018, 3.706, 13.301], [8.94, 2.442, 6.73], [2.239, 0.499, 6.015], [9.228, 8.556, 6.672], [8.087, 7.658, 5.903], [5.133, 6.892, 8.295], [8.111, 5.044, 6.305], [3.501, 2.99, 5.866], [4.367, 2.756, 8.9], [4.866, 2.257, 6.357], [0.356, 1.548, 11.303], [2.849, 6.98, 5.509], [6.889, 4.971, 10.613], [3.508, 9.333, 8.19], [3.264, 0.193, 7.296], [6.653, 6.576, 7.847], [2.259, 8.384, 7.727], [7.264, 7.641, 10.235], [8.924, 3.975, 11.707], [6.588, 2.426, 16.681], [5.418, 10.343, 12.553], [0.204, 7.961, 6.215], [2.465, 4.539, 9.332], [7.447, 2.306, 10.419], [6.054, 6.798, 12.385], [5.054, 8.079, 14.597], [4.952, 0.962, 13.643], [8.663, 4.085, 8.841], [6.838, 0.847, 10.005], [3.548, 9.497, 9.772], [8.532, 4.898, 14.345], [6.344, 6.473, 10.811], [1.837, 1.957, 9.279], [9.655, 8.834, 13.317], [9.102, 10.183, 6.42], [2.8, 1.732, 5.084], [9.939, 0.973, 8.649], [10.26, 8.041, 22.489], [6.312, 8.17, 17.984], [1.094, 2.857, 18.26], [6.76, 2.793, 22.492], [7.276, 4.879, 16.876], [1.513, 4.086, 22.863], [3.26, 1.318, 21.102], [3.127, 6.76, 13.696], [10.258, 9.292, 20.906], [3.26, 2.792, 22.49], [4.991, 1.184, 17.287], [3.048, 9.746, 18.9], [3.58, 1.755, 15.892], [6.8, 3.786, 15.237], [8.51, 1.647, 22.916], [3.26, 6.569, 21.104], [6.761, 6.568, 21.103], [8.508, 9.336, 22.864], [8.51, 5.456, 21.391], [8.648, 0.06, 18.732], [10.261, 6.57, 21.1], [1.509, 1.645, 22.914], [1.114, 3.513, 16.17], [8.61, 9.993, 15.435], [4.762, 0.223, 19.19], [10.179, 4.376, 18.862], [3.26, 8.042, 22.491], [5.01, 1.646, 22.915], [1.416, 0.333, 19.269], [4.126, 6.526, 16.537], [10.259, 1.319, 21.103], [6.139, 10.16, 16.562], [0.377, 10.063, 16.934], [5.01, 6.896, 22.916], [4.762, 8.438, 16.816], [6.759, 9.291, 20.907], [10.259, 4.043, 20.909], [8.679, 7.558, 17.337], [7.882, 9.392, 17.337], [10.325, 1.094, 18.155], [6.761, 8.041, 22.49], [2.586, 9.095, 14.784], [0.359, 0.55, 14.046], [5.006, 4.087, 22.864], [8.506, 4.088, 22.866], [2.929, 4.247, 16.932], [6.76, 1.319, 21.104], [10.335, 4.904, 16.821], [8.512, 6.895, 22.916], [5.01, 0.206, 21.391], [5.334, 5.399, 19.159], [3.5, 7.932, 18.432], [3.26, 4.042, 20.906], [3.729, 5.147, 15.264], [6.79, 3.748, 18.578], [1.509, 0.206, 21.388], [1.812, 4.799, 14.655], [5.01, 5.456, 21.391], [5.009, 9.336, 22.864], [8.508, 0.207, 21.391], [6.76, 4.041, 20.908], [1.6, 5.249, 19.258], [0.607, 9.372, 15.121], [1.508, 9.336, 22.862], [8.39, 5.371, 19.272], [0.104, 7.409, 15.329], [3.26, 9.29, 20.906], [10.26, 2.792, 22.492], [9.134, 6.33, 15.896], [1.509, 5.456, 21.391], [1.509, 6.896, 22.916], [4.942, 2.796, 18.579], [3.422, 6.021, 18.408], [7.958, 2.576, 13.956], [4.178, 9.217, 12.528], [8.092, 9.112, 14.004], [4.775, 3.432, 14.513], [0.939, 1.773, 12.927], [2.12, 8.856, 10.528], [2.123, 7.098, 10.135], [1.66, 5.804, 13.205], [10.221, 2.079, 16.336], [8.821, 2.855, 18.669], [9.244, 1.321, 14.87], [3.615, 10.075, 17.029], [2.975, 3.399, 18.976], [2.574, 2.164, 13.451], [5.78, 5.566, 14.649], [6.904, 6.682, 18.979], [1.486, 8.646, 12.181]]}, "structure_after_r2SCAN": {"cell_angstrom": [10.5, 10.5, 28.0], "elements": "O O Si O O O O O O O Si O O O Si Si O O Si Si O O Si Si O O Si O Si Si O Si Si Si Si Si O Si Si O Si O Si O O O O O Si O O O O O O Si O O O O O O O Si O O Si O O O O O Hf O O Hf O O O O O Hf Hf Hf O Hf O O O O Hf O O O Hf O O Hf Hf O O O O O O O Hf O O O Hf Hf Hf O O O O O O O O Hf O O O Hf Hf Hf O Hf O Hf O O Hf O O O O Hf Hf Hf O O Mg O O Al O Al Al O Al O O Mg O Mg O O Mg O", "tags": "010111010010110100001001011111000111000000000101000011110111110111111000211212212211112222212211112211211212211121122121221121121222211211221221111111111111111111", "positions_angstrom": [[8.918, 8.432, 8.263], [6.474, 9.653, 12.917], [9.775, 1.052, 7.029], [7.815, 10.099, 10.062], [9.766, 8.288, 10.717], [5.522, 0.578, 11.026], [4.837, 8.443, 7.861], [10.285, 3.251, 13.671], [6.283, 1.078, 8.477], [0.777, 1.049, 6.442], [5.815, 7.079, 13.871], [5.702, 6.305, 5.432], [1.109, 10.088, 10.109], [4.963, 6.59, 9.878], [7.134, 6.383, 6.305], [3.034, 8.354, 13.472], [3.78, 4.45, 5.177], [2.109, 9.531, 5.317], [1.842, 8.138, 6.158], [5.511, 2.351, 7.831], [7.246, 7.593, 14.483], [2.535, 3.349, 7.131], [4.111, 5.93, 5.828], [7.958, 3.813, 10.309], [6.579, 3.515, 7.608], [-0.066, 6.54, 12.635], [0.574, 1.058, 9.85], [1.982, 4.873, 11.715], [10.357, 8.081, 12.198], [8.475, 8.629, 9.798], [4.159, 5.885, 7.452], [8.142, 3.76, 7.33], [2.794, 3.078, 8.7], [3.635, 2.148, 14.035], [2.315, 5.644, 10.398], [8.834, 3.825, 13.223], [8.94, 2.442, 6.73], [2.239, 0.499, 6.015], [9.228, 8.556, 6.672], [8.087, 7.658, 5.903], [5.133, 6.892, 8.295], [8.111, 5.044, 6.305], [3.501, 2.99, 5.866], [4.367, 2.756, 8.9], [4.866, 2.257, 6.357], [0.059, 1.709, 11.236], [2.849, 6.98, 5.509], [6.774, 4.908, 10.56], [3.508, 9.333, 8.19], [3.264, 0.193, 7.296], [6.653, 6.576, 7.847], [2.259, 8.384, 7.727], [7.387, 7.529, 10.293], [8.882, 4.074, 11.629], [6.201, 2.627, 16.456], [5.123, 10.367, 12.428], [0.204, 7.961, 6.215], [2.545, 4.618, 9.248], [7.432, 2.286, 10.427], [5.893, 6.782, 12.295], [4.66, 8.184, 14.289], [4.621, 0.946, 13.536], [8.663, 4.085, 8.841], [6.775, 0.848, 10.017], [3.599, 9.56, 9.741], [8.266, 5.036, 14.175], [6.322, 6.439, 10.778], [1.784, 2.047, 9.331], [9.425, 8.957, 13.188], [9.102, 10.183, 6.42], [2.8, 1.732, 5.084], [9.939, 0.973, 8.649], [9.815, 8.298, 22.209], [5.684, 8.365, 17.595], [0.682, 3.068, 18.089], [6.315, 3.05, 22.211], [6.989, 5.045, 16.63], [1.068, 4.343, 22.583], [2.815, 1.574, 20.822], [2.842, 6.719, 13.452], [9.813, 9.549, 20.625], [2.815, 3.048, 22.209], [4.566, 1.418, 17.062], [2.57, 9.98, 18.616], [3.168, 2.129, 15.599], [6.52, 3.898, 14.993], [8.065, 1.904, 22.636], [2.815, 6.825, 20.824], [6.316, 6.824, 20.823], [8.063, 9.593, 22.583], [8.065, 5.712, 21.111], [8.129, 0.255, 18.455], [9.816, 6.827, 20.82], [1.064, 1.902, 22.634], [0.764, 3.604, 16.035], [8.25, 10.096, 15.269], [4.323, 0.428, 18.913], [9.778, 4.616, 18.614], [2.815, 8.298, 22.21], [4.565, 1.902, 22.635], [0.998, 0.615, 19.038], [3.674, 6.722, 16.248], [9.814, 1.576, 20.823], [5.655, 10.412, 16.252], [0.021, 10.243, 16.834], [4.566, 7.152, 22.635], [4.138, 8.711, 16.389], [6.314, 9.548, 20.627], [9.814, 4.299, 20.629], [8.098, 7.708, 17.241], [7.316, 9.567, 17.102], [9.843, 1.309, 18.022], [6.316, 8.297, 22.21], [2.339, 9.02, 14.779], [0.149, 0.656, 13.977], [4.561, 4.343, 22.584], [8.062, 4.344, 22.585], [2.576, 4.426, 16.88], [6.315, 1.575, 20.824], [9.969, 5.038, 16.571], [8.067, 7.152, 22.636], [4.565, 0.462, 21.11], [4.883, 5.653, 18.882], [2.837, 8.191, 17.981], [2.815, 4.298, 20.625], [3.453, 5.166, 15.198], [6.436, 3.95, 18.366], [1.064, 0.463, 21.108], [1.58, 4.816, 14.548], [4.565, 5.713, 21.111], [4.564, 9.592, 22.584], [8.063, 0.464, 21.11], [6.315, 4.297, 20.627], [1.098, 5.552, 19.0], [0.32, 9.48, 15.109], [1.063, 9.593, 22.581], [7.956, 5.575, 18.995], [-0.352, 7.61, 15.333], [2.815, 9.547, 20.626], [9.815, 3.048, 22.211], [8.667, 6.474, 15.815], [1.064, 5.713, 21.111], [1.064, 7.152, 22.636], [4.595, 2.995, 18.377], [2.935, 6.269, 18.125], [7.746, 2.682, 13.772], [3.773, 9.306, 12.282], [7.823, 9.162, 13.846], [4.583, 3.521, 14.142], [0.696, 1.882, 12.836], [2.292, 8.988, 10.718], [2.208, 7.187, 10.287], [1.382, 5.741, 13.086], [9.803, 2.22, 16.193], [8.4, 3.04, 18.475], [8.949, 1.379, 14.713], [3.114, 10.449, 16.769], [2.644, 3.579, 18.77], [2.38, 2.228, 13.059], [5.461, 5.689, 14.584], [6.448, 6.916, 18.591], [1.449, 8.636, 12.351]]}, "run_times": ["melt and quench of 2 cells with the learned potential PET-MAD, 64 runs (162 atoms): 2,383 to 5,736 s each on 4 vCPUs (AMD EPYC, Intel Xeon).", "r²SCAN relaxation, 128 runs (162 atoms): 90 to 1,083 s each on 16 vCPUs (AMD EPYC, Intel Xeon).", "HSE06 single point, 4 runs (162 atoms): 473 to 665 s each on 16 vCPUs (AMD EPYC, Intel Xeon)."]}